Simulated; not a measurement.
{"formula": "CaCuN", "space_group": "P4/mmm", "property": "relaxed structure and formation energy", "method": {"name": "r²SCAN", "program": "dft", "known_error": "On compounds other than oxides and halides in our tests, it missed measured formation enthalpies by 0.06 eV per atom and volumes by 1.6% on average. Its competing phases and elements may have used any of our builds. Put on one zero, their energies agreed within 0.13 meV per atom in nine of ten, but about one magnetic run in fifty ended in another state."}, "notes": ["A learned potential took the relaxation's first steps, and DFT finished it. No distortion of lower symmetry was looked for, except any that an order of spins or orbitals brings, so the crystal may be unstable against one.", "The hull is built from a list of measured and predicted phases of these elements, in the same method. Most of those were relaxed by a learned potential and then loosely by DFT, which in a few left the potential's cell as it was.", "In our tests the cohesive energies of 22 transition metals missed by 0.4 eV per atom on average, and a compound carries its elements' errors in proportion.", "The states at the Fermi level are averaged over about 0.1 eV.", "The formation energy is relative to fcc Ca, fcc Cu and N₂ molecules."], "caution": "Some of these results are doubtful; see the notes after them.", "values": {"formation_energy_eV_per_atom": -0.569, "energy_above_hull_meV_per_atom": 89, "cohesive_energy_eV_per_atom": 4.16, "band_gap_eV": 0.0, "states_at_fermi_level_per_eV_per_atom": 0.15, "unenhanced_sommerfeld_coefficient_mJ_per_K2_per_mol_of_atoms": 0.35, "density_g_per_cm3": 4.26, "volume_Å3_per_atom": 15.29, "magnetic_order": "none", "dimensions_of_bonding": 3, "is_polar": false, "nearest_neighbours_Å": {"Cu–N": 1.83, "Ca–N": 2.5}, "neighbours": {"Ca": "4 N at 2.50 Å and 8 Cu at 3.10 Å", "Cu": "2 N at 1.83 Å (180° apart) and 8 Ca at 3.10 Å", "N": "2 Cu at 1.83 Å (180° apart) and 4 Ca at 2.50 Å [NCu₂Ca₄ octahedron]"}, "shortest_distances_of_other_pairs_Å": {"Ca–Ca": 3.54, "Cu–Cu": 3.54}, "lowest_mixture_of_other_formulas": [{"formula": "Ca6Cu3N5", "space_group": "P4_2mc", "share_of_atoms": 0.667, "formation_energy_eV_per_atom": -0.756, "structure_is_by_analogy": true}, {"formula": "Cu", "share_of_atoms": 0.191}, {"formula": "CaN2", "space_group": "I4/mmm", "share_of_atoms": 0.143, "formation_energy_eV_per_atom": -0.648, "structure_is_from": "the Materials Project"}], "energy_above_that_mixture_meV_per_atom": 28}, "structure": {"cell": {"a": 3.54, "c": 3.662}, "sites": [["Ca", "1a", 0, 0, 0], ["Cu", "1d", 0.5, 0.5, 0.5], ["N", "1c", 0.5, 0.5, 0]], "relaxed_in": "r²SCAN", "before_relaxation": {"source": "a calculated one from the Alexandria database", "space_group": "P4/mmm", "cell": {"a": 3.557, "c": 3.702}, "sites": [["Ca", "1a", 0, 0, 0], ["Cu", "1d", 0.5, 0.5, 0.5], ["N", "1c", 0.5, 0.5, 0]]}}, "notes_on_the_results": {"notes": ["Through its 4 N, Ca shares edges with 4 Ca, and corners with 4 Ca (Ca–N–Ca 180°). That count leaves out Cu.", "The crystal lies 89 meV per atom above another structure of this formula, one from Alexandria in space group P4_2/mmc. That structure has a formation energy of −0.658 eV per atom and 15.1 Å³ per atom, and is listed with 6 atoms in its primitive cell. On its own mesh of k-points, that structure's gap is 0.6 eV in r²SCAN (a full calculation, which looks between those k-points, may find it up to 1 eV narrower, or closed).", "No lower state came from starting with parallel spins.", "It has no gap, as the valence and conduction bands overlap, by at least 0.35 eV.", "Its bands, in r²SCAN, touch or overlap only slightly, and that functional can close a real gap."]}, "run_times": {"relaxation_and_ground_state": ["The learned potential PET-MAD, first guess at the structure, which DFT may not use (3 atoms): 13 s on 4 vCPUs (AMD EPYC).", "r²SCAN single point, 4 runs (3 atoms): from 4 s (686 k-points, light settings) to 10 s (686 k-points, spin-polarised, light settings) on 4 vCPUs (Intel Xeon), summing to 28 s.", "r²SCAN relaxation (3 atoms, 810 k-points, 5 steps): 7 s on 4 vCPUs (AMD EPYC).", "r²SCAN relaxation (3 atoms, 4,394 k-points, 5 steps): 12 s on 16 vCPUs (Intel Xeon).", "r²SCAN single point with band energies, 3 runs (3 atoms, 896 k-points): from 3 s (bands at 6 k-points) to 19 s (bands at 1,276 k-points) on 4 vCPUs, summing to 34 s.", "Together these used 8.7 vCPU-minutes."]}}